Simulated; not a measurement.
{"formula": "SrLaInO4", "space_group": "Pca2_1", "property": "point defect", "of": {"defect": "Sr vacancy"}, "method": {"name": "DD-RSH-CAM supercell at one k-point, with the atoms held where r²SCAN left them after a search in PBEsol, and corrected for its size", "program": "VASP 6.6.1, with our DFT code for the band gap and the permittivities, and pydefect 0.10.1 for the correction"}, "notes": ["Charges from +4 to −2 were calculated, in a supercell of 112 atoms whose images lie 11.9 Å apart. There, at one mean-value k-point, away from Γ, VASP relaxed 59 defect structures with PBEsol, and then, with r²SCAN, the best at each charge that the defect held. A relaxation stops, often at its first step in the second functional, once it is predicted to gain under 4 meV more in the first or 8 meV in the second, and that gain is counted. One that runs out of steps may have up to 50 meV left. The size correction (after Kumagai and Oba) uses a static permittivity of 17.6 to 17.9 by axis.", "At a charge of 0 or above, the vacancy's holes can bond the anions around it in many ways. So further starting structures brought those anions together, or moved one towards the empty site. The most promising new structures, if any, were also relaxed in r²SCAN, and count where it finds them clearly lower. A still lower one isn't ruled out.", "Only the nearest neighbours are listed, so longer bonds may be left out.", "In our tests on nine oxides of Zn, Cd or main-group metals, DD-RSH-CAM's gap was always wider than the measured one, by 0.7 eV on average. So this gap may be too wide, and levels may lie nearer one edge or both than is given.", "The remaining notes are on the crystal's structure and ground state.", "The gap in r²SCAN is typically 20 to 30% too narrow, by our tests."], "caution": "Some of these results are doubtful; see the notes after them.", "structure": {"cell": {"a": 12.557, "b": 5.945, "c": 5.86}, "sites": [["Sr", "4a", 0.1477, 0.2067, 0], ["La", "4a", 0.146, 0.6932, 0.4808], ["In", "4a", 0.0005, 0.2461, 0.4895], ["O", "4a", 0.0281, 0.46, 0.7804], ["O", "4a", 0.0324, 0.9511, 0.69], ["O", "4a", 0.1696, 0.3008, 0.4138], ["O", "4a", 0.1744, 0.7756, 0.0823]], "relaxed_in": "r²SCAN", "starting_structure": "a calculated one from the Materials Project"}, "values": {"host_band_gap_eV": 5.51, "stable_charges": [3, 2, -1, -2], "transition_levels": [{"charges": "+3/+2", "above_valence_band_eV": 1.65, "below_conduction_band_eV": 3.86}, {"charges": "+2/-1", "above_valence_band_eV": 1.68, "below_conduction_band_eV": 3.84}, {"charges": "-1/-2", "above_valence_band_eV": 2.1, "below_conduction_band_eV": 3.42}]}, "ground_state": {"method": "r²SCAN", "program": "our DFT code", "energy_above_hull_meV_per_atom": 35, "magnetic_order": "none"}, "notes_on_the_results": {"notes": ["VASP then ran DD-RSH-CAM on seven of the defect's structures and on the perfect cell, with the atoms held. Those are the states that were stable in r²SCAN or might become so, and the hybrid hasn't tested any other charge. The valence-band top is the perfect cell's highest level, moved by r²SCAN's step from its k-point to the true top, and the gap of 5.5 eV is DD-RSH-CAM's by our DFT code. DD-RSH-CAM's share of exact exchange falls from 100% at short range to 25% at long range, which is the inverse of the crystal's electronic permittivity, and is half way between at 0.3 Å.", "As the Fermi level rises through the gap, the defect's charge goes from +3 to +2, then −1, then −2. (+3/+2) lies 1.65 eV above the valence-band top and 3.86 eV below the conduction-band bottom. (+2/−1) lies 1.68 eV above the valence-band top and 3.84 eV below the conduction-band bottom. It takes more than one electron at once (negative U), and there the charge +1 lies 1.12 eV higher and 0 lies 0.88 eV higher. (−1/−2) lies 2.10 eV above the valence-band top and 3.42 eV below the conduction-band bottom.", "Counting from the valence-band top, the study from r²SCAN's energies, in HSE06's gap of 4.3 eV, has (+3/−1) unsettled at 0.75 eV; (−1/−2) at 1.27 eV. That puts (−1/−2) 3.04 eV below HSE06's conduction-band bottom. That study's energy at a charge of −1 isn't plain r²SCAN's, whose self-interaction tends to spread a carrier. The trapped hole's energy is taken from its orbital, as calculated in the same structure without that carrier. Not all of that study's levels are settled.", "At a charge of −2, its 6 nearest O (at first 2.41 to 2.78 Å away) move by 0.1 to 0.4 Å outwards. At a charge of −1, with one unpaired electron and 80% of the atoms' spin on one O, its 6 nearest O (at first 2.41 to 2.78 Å away) move by 0.1 to 0.4 Å outwards. At a charge of +2, one O atom nearby moves 3.6 Å, into the empty site, and then has 2 O at 1.46 to 1.51 Å. At a charge of +3, with one unpaired electron and 79% of the atoms' spin on two O, one O atom nearby moves 3.2 Å, into the empty site, and then has 2 O at 1.35 to 1.39 Å.", "At a charge of +3, DD-RSH-CAM leaves a force of 2.6 eV/Å, net of any in the perfect cell, on an atom, so that state might gain up to some tenths of an eV by relaxing. With self-interaction taken out, the study in r²SCAN traps a hole 1.27 eV from the valence-band top, at a charge of −1. Methods can differ by half an eV or more on such a carrier, even on one structure."], "on_the_method": {"known_error": "This sort of defect wasn't checked systematically, but donors' levels deeper than 0.1 eV were 0.4 eV from measured ones on average, and anion vacancies' 0.2 eV."}}, "run_times": {"this_property": ["Our DFT code, r²SCAN DFPT permittivity and Born charges with their ground state (28 atoms, 24 k-points, further k-points of its own for the field's response): 62 s on 16 vCPUs (AMD EPYC).", "Our DFT code, RPA@r²SCAN dielectric matrix at one q-point with its ground state (28 atoms, 2 k-points, 1,825 empty bands, 150 eV screening cutoff): 89 s on 16 vCPUs (AMD EPYC).", "Our DFT code, DD-RSH-CAM single point (28 atoms, 18 k-points): 3.0 min on 16 vCPUs (Intel Xeon 6975P-C).", "Our DFT code, DD-RSH-CAM's screened stand-in single point with band energies (28 atoms, 18 k-points, bands at 1 k-point): 4.8 min on 16 vCPUs (Intel Xeon).", "Our DFT code, r²SCAN single point (28 atoms, 24 k-points): 27 s on 4 vCPUs (Intel Xeon 6975P-C).", "Our DFT code, HSE06 single point with band energies (28 atoms, 18 k-points, bands at 1 k-point): 2.5 min on 16 vCPUs (AMD EPYC).", "Our DFT code, r²SCAN single point with band energies (28 atoms, 75 k-points, bands at 4 k-points): 16 s on 4 vCPUs (AMD EPYC 9R05).", "Our DFT code, r²SCAN DFPT Γ-point phonons, permittivity and Born charges with their ground state (28 atoms, 24 k-points, further k-points of its own for the field's response): 7.1 min on 4 vCPUs (Intel Xeon 6975P-C).", "pydefect, finite-size charge corrections, 71 runs: 2 to 5 s each on 4 vCPUs, summing to 2.9 min.", "Its runs, timed or not, include those on the perfect crystal, and the semilocal search for the defect's structures."]}}